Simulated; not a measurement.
{"formula": "Ba2HfSnO6", "space_group": "Fm-3m", "property": "effective masses", "method": {"name": "r²SCAN without spin–orbit coupling or phonons, as the bare bands' conductivity masses, averaged over each edge's carriers at 300 K", "program": "Our DFT code and BoltzTraP2 26.3.1", "known_error": "In our tests against HSE06 with spin–orbit coupling, r²SCAN's mean masses were 8% off for the electrons of 12 semiconductors and 13% off for the holes of nine, which were mostly too light."}, "notes": ["The distance to the next band is the least at one k-point, among the states within 0.1 eV of the edge.", "The remaining notes are on the crystal's structure and ground state.", "The gap in r²SCAN is typically 20 to 30% too narrow, by our tests."], "values": {"electron_mass_mₑ": 0.39, "electron_density_of_states_mass_mₑ": 0.39, "effective_density_of_conduction_states_at_300_K_per_cm3": 6.2e+18, "conduction_bottom_at": "Γ", "distance_to_the_next_conduction_band_eV": 0.53, "hole_mass_mₑ": 2.0, "hole_density_of_states_mass_mₑ": 6.7, "effective_density_of_valence_states_at_300_K_per_cm3": 4.4e+20, "valence_top_at": "Γ", "distance_to_the_next_valence_band_eV": 0.0}, "structure": {"cell": {"a": 8.304}, "sites": [["Ba", "8c", 0.25, 0.25, 0.25], ["Hf", "4a", 0, 0, 0], ["Sn", "4b", 0.5, 0.5, 0.5], ["O", "24e", 0.2505, 0, 0]], "relaxed_in": "r²SCAN", "starting_structure": "a calculated one from the Alexandria database"}, "ground_state": {"method": "r²SCAN", "program": "our DFT code", "energy_above_hull_meV_per_atom": 0, "magnetic_order": "none"}, "repeats": [{"of": "a calculation of effective masses", "report": ["Carrier masses, on the structure that our DFT code relaxed, by BoltzTraP2 on VASP's bands in r²SCAN without spin–orbit coupling, whose gap is 4.85 eV. They are averaged over the carriers in all of a band edge's valleys at 300 K, with one relaxation time.", "Electrons, whose edge lies at Γ: 0.41 mₑ in all directions. Their density-of-states mass, with all bands and valleys, is 0.42 mₑ. At the edge's own wavevector, the next band lies 0.58 eV higher. Among the states within 0.1 eV of the edge, that vertical distance falls to about 0.52 eV.", "Holes, whose edge lies at Γ: 2.01 mₑ in all directions. Their density-of-states mass, with all bands and valleys, is 6.78 mₑ. Three bands meet at the edge.", "Each run chooses its own uniform k-mesh, which here has 343 points, so part of any difference from another run may be the mesh's."], "run_times": {"this_calculation": ["BoltzTraP2, band interpolation and Boltzmann transport (10 atoms, 7 bands, 286 irreducible k-points): 11 s on 4 vCPUs (Intel Xeon)."]}}], "notes_on_the_results": {"notes": ["Three bands meet at the valence top."]}, "run_times": {"this_property": ["Our DFT code, r²SCAN single point with band energies, 3 runs (10 atoms, 4×4×4 k-mesh): from 4 s (bands at 14 k-points) to 10 s (bands at 106 k-points) on 4 vCPUs (AMD EPYC), summing to 19 s.", "Our DFT code, r²SCAN single point with band energies, 3 runs (10 atoms, 4×4×4 k-mesh): from 5 s to 9 s (both of those: bands at 320 k-points) on 16 vCPUs (AMD EPYC), summing to 22 s.", "BoltzTraP2, band interpolation and Boltzmann transport (10 atoms, 7 bands, 309 irreducible k-points): 13 s on 4 vCPUs (Intel Xeon).", "Together these used 8.0 vCPU-minutes."]}}